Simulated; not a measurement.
{"compound": "Ir(C5Me5)(cod)", "formula": "C18H27Ir", "g_per_mol": 435.6, "ligands_with_charges_guessed_from_their_bond_lengths": {"C5Me5": "Cc1c(C)c(C)[c-](C)c1C, bound by 5 C in the start", "cod": "C1CC=CCCC=C1, bound by 4 C in the start"}, "crystal": "This packing is hypothetical. The start is the measured structure of Co(C5Me5)(cod) (at 150 K, Fernando Hung-Low et al., 2012, doi:10.1039/c1cc15458c; COD 7107159), with its Co replaced by Ir. A real crystal of the compound, if there is one, may pack or join in another way, which would probably make it less volatile. As it's used here, it's in P2_1/c and is made of molecules, with 4 C18H27Ir in a primitive cell.", "method": "Plane-wave PAW DFT in VASP 6.6.1, at 520 eV, without spin–orbit coupling. rev-vdW-DF2 relaxed the crystal, with its cell and in its starting symmetry unless a mode at Γ proved clearly unstable, and the free molecule. r²SCAN-D4, r²SCAN+rVV10 and, in all but the dearest crystals, PBE0-D4 are single points on those structures. The compound is taken to stay this crystal and to evaporate whole: melting, other crystal forms, the loss of a ligand and decomposition weren't calculated, so a value doesn't show that it can be sublimed. Each molecule is in a cube that keeps it over 9 Å from its images, with a dipole correction. The crystal's k-mesh is 2×2×2 for its energies, in a primitive cell of 9.4×12.6×14.1 Å, and repeats over at least 10.5 Å for its relaxation. PBE0's exact exchange is cut off at 7 Å in both phases. No larger or smaller molecule was tried in the vapour. Every method shares rev-vdW-DF2's harmonic vibrations. The crystal has no thermal expansion or disorder, which overstates the entropy of sublimation and the pressure. The gas is ideal, with one conformer and any mirror image. Above its melting point the real pressure is the liquid's, which is lower. The vibrations come from finite differences, of 0.007 Å in the gas and 0.007 Å in the crystal, in a cell of 368 atoms at one k-point, with Phonopy and no dipole–dipole correction. Imaginary modes count as real, and none as under 8 cm⁻¹. By our own approximation, each group that can turn has a weak further spring, so that its entropy tends to a free rotor's and doesn't grow without limit.", "known_errors": ["In a check against measurements, rev-vdW-DF2 met our marks for enthalpies and temperatures, but missed our mark for changes between like compounds. They're mostly halides, carbonyls, cyclopentadienyls and β-diketonates, with no amide or alkoxide. Some vibrations, single points and gases' shapes were redone after its first scores.", "On 69 measured crystals the enthalpy's mean error was 13% in rev-vdW-DF2, 13% in r²SCAN-D4, 19% in r²SCAN+rVV10 and 11% in PBE0-D4, with biases of +8%, +3%, +17% and +3%. Part of that is the measurements', as two of one compound differ by 13% on average, in the 39 that have several. In rev-vdW-DF2 the change between 92 like pairs was off by 14 kJ/mol (81% of its mean size), with the right sign in 40 of the 53 changes of 10 kJ/mol or more.", "On 29, the kelvins at which a measured pressure is reached were off by 8%, 12%, 8% and 12%, in that order of methods, and the pressures by a mean 1.0, 1.6, 1.0 and 1.7 powers of ten. For the 16 metal-organics, hypothetical packings included, log10 of the calculated pressure over the measured one averaged +1.2, +1.9, +0.1 and +2.4, and 9 M(acac)3's entropies of sublimation were 12 to 20% too high, which r²SCAN+rVV10's high enthalpies offset.", "Hypothetical packings were off by 24% in 25 enthalpies and 15% in 6 temperatures, in rev-vdW-DF2. The worst temperature, ZrBr4's, was off by -44%.", "A second DFT program, our DFT code, repeated 44 early crystals' static energies on the same structures. It differed by a mean 1.5% in r²SCAN+rVV10, but was always lower in rev-vdW-DF2: by 4 to 7% for compounds with carbon, and by up to 18% for halides.", "In small crystals, 680 eV (six tested) or finer grids (five) moved the static energies by 0.6% at most. Another 3 Å on the least vacuum and the mesh's least repeat (eleven) moved them by up to 0.3%, or 2% in SbI3. A larger cell for the vibrations moved six crystals' entropies by up to 1.6%, and their lowest optical modes by up to 7%, but in 39 whose first cell had forces of over 0.04 eV/Å it moved the entropy by up to 6%, and in 17 of those a low mode by 10 to 58%. ", "For a random 30 early molecules of over 35 atoms, a longer search of the gas's shapes, from another seed, gained at most 0.6 kJ/mol (0.3% of the static energy). "], "spin": {"net_unpaired_electrons": "0", "about": "No other spin of the crystal's own molecule was calculated."}, "sublimation": [{"change": "Ir(C5Me5)(cod), crystal → Ir(C5Me5)(cod), gas", "static_energy_kJ_per_mol": {"rev-vdW-DF2": 112.6, "r²SCAN-D4": 102.6, "r²SCAN+rVV10": 117.8, "PBE0-D4": 98.2, "range": "19.6 kJ/mol, 18% of their mean size"}, "enthalpy_at_298_K_kJ_per_mol": {"rev-vdW-DF2": 107.5, "r²SCAN-D4": 97.5, "r²SCAN+rVV10": 112.7, "PBE0-D4": 93.1, "range": "19.6 kJ/mol, 19% of their mean size"}, "entropy_at_298_K_and_1_bar_J_per_mol_K": 220, "zero_point_change_kJ_per_mol": -2.4}], "vapour_pressure_over_the_crystal": {"°C": [25, 75, 125, 175], "log10_Pa": {"r²SCAN-D4": [-0.6, 1.9, 3.7, 5.1], "r²SCAN+rVV10": [-3.3, 1.7, 3.3], "PBE0-D4": [0.2, 2.5, 4.2, 5.6]}, "K_at_which_it_is_133_Pa_(1_Torr)": {"rev-vdW-DF2": 392, "r²SCAN-D4": 355, "r²SCAN+rVV10": 411, "PBE0-D4": 339, "range": "72 K, 19% of their mean size"}}, "parts_of_the_first_static_energy_kJ_per_mol": {"parting_the_rigid_molecules_in_rev-vdW-DF2": 115.1, "their_relaxing_in_the_gas_in_rev-vdW-DF2": -2.5, "the_D4_term_of_r²SCAN-D4": 71.9, "the_D4_term_of_PBE0-D4": 112.4}, "in_rev-vdW-DF2": {"mean_bonds_Å": {"relaxed_crystal": {"Ir–C": 2.196}, "gas": {"Ir–C": 2.197}}, "crystal": {"density_g_per_cm3": 1.87, "short_contacts_between_molecules_Å": {"C···H": 2.61, "H···H": 2.14, "C···C": 3.38}, "lowest_optical_modes_at_Γ_cm-1": "30 33 34 37 37 38 39 39 42 43 43 50", "space_group": "P2_1/c", "hall_symbol": "-P 2ybc", "cell_Å_and_degrees": [12.572, 9.414, 14.058, 90.0, 111.58, 90.0], "fractional_sites": "Ir 0.2465 0.8445 0.1651; C 0.4815 0.8760 0.1048; C 0.2729 0.0954 0.0060; C 0.5085 0.8242 0.3361; C 0.1857 0.1931 0.1827; C 0.3336 0.0288 0.3882; C 0.1255 0.6555 0.9819; C 0.0139 0.7071 0.1452; C 0.1787 0.5472 0.0680; C 0.1035 0.6408 0.2417; C 0.1133 0.8007 0.0237; C 0.0648 0.8260 0.1009; C 0.2615 0.6202 0.1639; C 0.2251 0.6636 0.2461; C 0.4071 0.9392 0.1558; C 0.3157 0.0395 0.1131; C 0.4195 0.9156 0.2614; C 0.2751 0.0831 0.1930; C 0.3402 0.0087 0.2850; H 0.4380 0.8740 0.0210; H 0.5062 0.7663 0.1311; H 0.5616 0.9376 0.1226; H 0.3224 0.1892 0.9993; H 0.1827 0.1282 0.9812; H 0.2792 0.0150 0.9513; H 0.5892 0.8833 0.3734; H 0.5285 0.7309 0.2986; H 0.4802 0.7854 0.3969; H 0.1362 0.1675 0.2308; H 0.1249 0.2024 0.1032; H 0.2251 0.2988 0.2064; H 0.3971 0.1078 0.4336; H 0.3513 0.9292 0.4326; H 0.2484 0.0662 0.3821; H 0.0427 0.6172 0.9255; H 0.1826 0.6680 0.9386; H 0.9430 0.7512 0.1643; H 0.9749 0.6257 0.0861; H 0.2238 0.4638 0.0423; H 0.1117 0.4912 0.0864; H 0.0859 0.5260 0.2478; H 0.0965 0.6918 0.3097; H 0.1036 0.8873 0.9687; H 0.0245 0.9303 0.0978; H 0.3516 0.5883 0.1859; H 0.2901 0.6592 0.3241"}, "gas": {"Ir(C5Me5)(cod)": {"search": "The learned potential OrbMol-v2 relaxed 16 shaken starts, with any groups turned, and no other isomer tried. DFT relaxed the shape that it has in the crystal's start, and the potential's lowest. They ended within 0.3 kJ/mol. One ring was then turned halfway to its next atom and it was relaxed again, which gained under 0.3 kJ/mol, if anything.", "ligand_atoms_at_bonding_distance": "Ir has 9 C", "dipole_D": 2.14, "symmetry_within_0.3_Å": {"symmetry_number": 1, "is_chiral": true}, "lowest_modes_cm-1": "12 69 93 124 130 133 138 142 144 154 157 165", "structure_Å": "Ir 0.005 -0.003 -0.099; C 2.752 0.637 1.750; C 0.398 2.820 1.663; C 1.367 -2.255 1.924; C -2.384 1.309 1.948; C -1.789 -1.841 2.122; C 1.314 1.046 -2.657; C -1.628 0.059 -2.746; C 1.384 -0.481 -2.840; C -1.534 -1.420 -2.335; C 0.274 1.444 -1.622; C -1.093 0.974 -1.641; C 0.957 -1.209 -1.563; C -0.401 -1.661 -1.351; C 1.282 0.357 1.708; C 0.221 1.335 1.687; C 0.654 -0.945 1.794; C -1.048 0.647 1.841; C -0.784 -0.753 1.912; H 3.329 -0.172 1.278; H 3.112 0.740 2.790; H 2.998 1.569 1.220; H 0.449 3.229 2.688; H -0.438 3.321 1.151; H 1.325 3.106 1.145; H 1.549 -2.506 2.984; H 2.343 -2.233 1.417; H 0.784 -3.079 1.487; H -2.440 2.209 1.317; H -2.590 1.624 2.986; H -3.194 0.634 1.637; H -2.782 -1.550 1.750; H -1.890 -2.085 3.194; H -1.497 -2.766 1.603; H 1.132 1.558 -3.623; H 2.291 1.409 -2.296; H -2.677 0.320 -2.960; H -1.078 0.243 -3.684; H 2.412 -0.777 -3.104; H 0.753 -0.805 -3.684; H -1.440 -2.080 -3.222; H -2.472 -1.714 -1.833; H 0.437 2.448 -1.205; H -1.842 1.657 -1.217; H 1.745 -1.828 -1.113; H -0.518 -2.587 -0.769"}}}, "doubts": ["Some of these results are doubtful; see the notes after them."], "notes_on_the_results": {"doubts": ["Free Ir(C5Me5)(cod) has 1 mode under 15 cm⁻¹ in size. Unless it's only a group's turning, such a mode swings too far in the harmonic model, and each may overstate the pressure two to four times."]}, "run_times": ["r²SCAN single point on a molecule, to choose its spin, in VASP (46 atoms): 64 s on 16 vCPUs (AMD EPYC).", "rev-vdW-DF2 relaxation of a crystal and its cell in VASP (184 atoms): 2,062 s on 16 vCPUs (AMD EPYC).", "rev-vdW-DF2 force constants of a crystal by finite differences in VASP, 23 runs (368 atoms): 2,072 to 4,243 s each on 32 vCPUs (AMD EPYC, Intel Xeon).", "phonons and free energies from the force constants, in Phonopy (184 atoms): 6 s on 4 vCPUs (AMD EPYC).", "single points on a crystal, up to r²SCAN+rVV10, in VASP (184 atoms): 880 s on 16 vCPUs (Intel Xeon).", "single points on a crystal, up to PBE0, in VASP (184 atoms): 4,342 s on 32 vCPUs (AMD EPYC).", "rev-vdW-DF2 single point on a molecule in its crystal's shape, in VASP (46 atoms): 131 s on 16 vCPUs (Intel Xeon).", "a search of a molecule's shapes, with the learned potential OrbMol-v2 (46 atoms): 61 s on 8 vCPUs (Intel Xeon).", "rev-vdW-DF2 relaxation of a molecule in VASP, 3 runs (46 atoms): 646 to 1,959 s each on 16 vCPUs (AMD EPYC).", "rev-vdW-DF2 force constants of a molecule by finite differences in VASP, 7 runs (46 atoms): 1,213 to 2,318 s each on 16 vCPUs (AMD EPYC, Intel Xeon).", "single points on a molecule, up to r²SCAN+rVV10, in VASP (46 atoms): 316 s on 16 vCPUs (AMD EPYC).", "single points on a molecule, up to PBE0, in VASP (46 atoms): 215 s on 16 vCPUs (Intel Xeon)."]}